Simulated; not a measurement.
{"formula": "KSbF6", "space_group": "Ia-3", "property": "Mössbauer parameters", "of": {"nucleus": "121Sb"}, "method": {"name": "r²SCAN", "program": "dft", "known_error": "In our tests its isomer shifts missed 16 measured ones by 0.5 mm/s on average, and its quadrupole couplings missed 83 measured ones of various elements, three of them Sb's, by 10% in the median."}, "notes": ["The parameters are for atoms at rest. Velocities are for the γ ray of 37.13 keV. The coupling is eQVzz, for the ground level's tabulated quadrupole moment Q of −543 mb (Stone, IAEA, INDC(NDS)-0833, 2021).", "The isomer shift is against InSb, from the density at the nucleus by a straight line that is fitted to the measured shifts of 16 sites. In our tests that line put InSb itself at +0.47 mm/s, and not at zero. How well it ranks similar crystals hasn't been tested.", "Spin–orbit coupling is left out, which can move the gradients at and beside Sb. In our tests it moved some heavy elements' by next to nothing, and Bi's in Bi₂Se₃ by over half.", "The remaining notes are on the crystal's structure and ground state.", "The gap of a halide in r²SCAN is typically 25 to 35% too narrow, by our tests."], "values": {"sites": {"Sb": {"isomer_shift_mm_per_s": 10.11, "quadrupole_coupling_mm_per_s": 0.38, "Vzz_1e21_V_per_m2": -0.87, "asymmetry": 0, "Vzz_axis": "along ⟨111⟩"}}}, "structure": {"cell": {"a": 10.147}, "sites": [["K", "8a", 0, 0, 0], ["Sb", "8b", 0.25, 0.25, 0.25], ["F", "48e", 0.109, 0.1426, 0.3088]], "relaxed_in": "r²SCAN", "starting_structure": "a calculated one from the Materials Project"}, "ground_state": {"method": "r²SCAN", "program": "dft", "energy_above_hull_meV_per_atom": 0, "magnetic_order": "none"}, "notes_on_the_results": {"notes": ["By Löwdin's projections, Sb's valence shell holds 0.87 s and 1.46 p electrons, of which the p orbital along the axis of Vzz holds 0.49 electrons, and the two across it 0.48 each on average. These counts move charge from anions to cations, so they compare only between sites with like neighbours, and to about 0.03 electron. In our tests an imbalance of under 0.2 electron followed the gradient poorly. In a few test crystals an s electron was worth about −19 mm/s of shift, and a p electron +1."]}, "run_times": {"this_property": ["r²SCAN single point with electric field gradients (32 atoms, 5×5×5 k-mesh): 8 s on 16 vCPUs (AMD EPYC).", "r²SCAN single point (32 atoms, 5×5×5 k-mesh): 11 s on 16 vCPUs (AMD EPYC).", "Together these used 5.1 vCPU-minutes."]}}